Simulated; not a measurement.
{"property": "migration barrier of a dopant or an impurity", "host": "Ge", "host_structure": "diamond-cubic", "guest": "Na", "defect": "interstitial Na", "charge": 1, "unpaired_electrons": 0, "choice_of_charge": "Only this charge was tried. It needn't be the stable one at a given Fermi level.", "definition": "The highest point of the lowest path that was found on which the guest can travel without end in at least one direction, counted from the defect's lowest form (a form is a relaxed local minimum), at a fixed charge and spin. As for diffusion in equilibrium, the path needn't pass through that form, though a guest that starts there has to get out of it first. The guest may take a host atom's site while that atom stays beside it (within 3.3 Å for the lowest form, unless the path has a lower one, and about 4.7 Å on the way, or 0.3 Å more in the larger cell). It leaves out the energy to form the defect, and any trapping at others.", "method": "Plane-wave PAW DFT in our DFT code, on the host's r²SCAN lattice, with the supercell fixed and all atoms free. Forms were relaxed from many starts and joined by climbing-image elastic bands, in r²SCAN at 420 eV, in 64 sites with 2×2×2 k-points. The search then went on from its low forms and hops in 216 sites with one mean-value k-point. In all it took 32 relaxations and 9 bands in r²SCAN. r²SCAN's barrier is from single points on the deciding structures, at 520 eV with 2×2×2 k-points. HSE06's adds to each of those the change from r²SCAN to HSE06 in the 64-site cell, where both relaxed the forms and the bands. HSE06 had no search of its own. The barrier has no spin polarisation. Single points at 420 eV, with the searches' k-points, then tested the lowest form and the highest saddle against r²SCAN's triplet and, if that lay under 2.5 eV above, against a start with opposite spins. Warnings about magnetism can come from those. A charged cell has a uniform background, and no correction, which would nearly cancel in a barrier. There is no zero-point, thermal, spin–orbit or added dispersion term.", "known_errors": "Against measured barriers of interstitials, r²SCAN missed 13 in covalent semiconductors, mostly silicon, by 0.11 eV on average (at worst 0.75 too low); 5 of H, Li and He in TiO₂, SnO₂ and In₂O₃ by 0.42 eV on average (at worst 1.15 too low); and 10 loosely measured ones, most in nitrides, by 0.43 eV on average (at worst 1.15 too low). HSE06 did about as well. None was of a halogen or in HfO₂, ZrO₂ or Al₂O₃, and a measured barrier can include trapping or be along a harder direction. The search can miss a lower form or path. A second one, with other random starts and twice the effort, moved 3 of 97 barriers by over 0.1 eV. VASP, on the same structures, came within 0.02 eV of 18 r²SCAN barriers of closed-shell defects in hosts with a gap, on average, and 0.11 at worst.", "migration_barrier_eV": {"r2SCAN": 0.97, "HSE06": 0.97}, "r2SCAN_barrier_is_for_travel": "in all three dimensions", "directions": {"about": "These are r²SCAN's as relaxed, and those by extent count from form A. Directions and planes are in the conventional cell, and stand for their equivalents, which together may span more dimensions than one path does. All but the lowest had a lighter search, and so are upper bounds.", "r2SCAN_barriers_by_extent_of_travel_eV": {"in all three dimensions": 0.97}}, "path": {"about": "Structures and energies here are r²SCAN's as relaxed, before the final single points, and energies count from form A. A letter stands for all of a form's copies by symmetry, and a hop may be taken either way. Up to five of the lowest forms are listed, with those on the path. Other atoms than those named may lie well off their sites.", "forms": {"A": {"r2SCAN_energy_eV": 0.0, "is": "Na between the sites. Nearest to the guest are 4 Ge at 2.61 Å and 6 Ge at 2.89 to 2.90 Å."}}, "hops": [{"hop": 1, "between": ["A", "A"], "largest_moves": "Na by 2.5 Å", "r2SCAN_energies_along_it_eV": [0.0, 0.44, 0.97, 0.73, 0.19, 0.01], "is_the_highest": true}], "a_sequence_of_hops_that_repeats": [1], "at_the_highest_saddle": "Nearest to the guest are 6 Ge at 2.55 Å."}, "r2SCAN_as_relaxed_by_sites_in_the_supercell_eV": {"64": 0.98, "216": 0.97, "64, for the larger cell's form and saddle": 0.99}, "structures": {"about": "The cells are the host's r²SCAN ones. The atoms are those within 4.5 Å of the guest, in Å from it, as r²SCAN relaxed them. The saddle needn't lie beside the lowest form.", "space_group": "Fd-3m (227)", "conventional_cell_ang": [[5.675, 0.0, 0.0], [0.0, 5.675, 0.0], [0.0, 0.0, 5.675]], "supercell_ang": [[0.0, -17.025, 0.0], [-17.025, 0.0, 0.0], [0.0, 0.0, -17.025]], "lowest_form": ["Na 0.00 0.00 0.00", "Ge 1.51 1.50 1.51", "Ge -1.50 -1.51 1.51", "Ge 1.51 -1.51 -1.50", "Ge -1.51 1.51 -1.51", "Ge -2.89 0.00 0.00", "Ge 0.00 2.89 0.00", "Ge 0.00 0.00 -2.89", "Ge 0.00 0.00 2.89", "Ge 0.00 -2.89 0.00", "Ge 2.90 0.00 0.00"], "highest_saddle": ["Na 0.00 0.00 0.00", "Ge 0.80 2.29 0.80", "Ge 2.29 0.80 -0.80", "Ge 0.80 -0.80 -2.29", "Ge -0.80 0.80 2.29", "Ge -0.80 -2.29 -0.80", "Ge -2.29 -0.80 0.80", "Ge 2.10 -2.10 2.10", "Ge -2.10 2.10 -2.10", "Ge -0.69 3.57 -0.69", "Ge 3.57 -0.69 0.69", "Ge 0.69 -3.57 0.69", "Ge -3.57 0.69 -0.69", "Ge -0.69 0.69 -3.57", "Ge 0.69 -0.69 3.57"]}, "warnings_in_any_run_including_those_set_aside": {"cutoff_below_recommended": "The cutoff of 420 eV is below the recommended 500 eV.", "lost_moment": "An atom or the cell lost its initial magnetic moment.", "neb_end_point": "The last end point is roughly 0.012 eV above its minimum, with a residual force of 0.0421 eV/Å, so the barrier from this end point is underestimated."}, "run_times": ["a first look at one charge, with several r²SCAN relaxations side by side, in our DFT code (65 atoms): 391 s on 16 vCPUs (AMD EPYC).", "a stretch of the search, which is many r²SCAN relaxations and elastic bands, in our DFT code (65 atoms): 3,123 s on 16 vCPUs (AMD EPYC).", "r²SCAN single point, in our DFT code, 2 runs (65 atoms): 69 to 84 s each on 16 vCPUs (AMD EPYC).", "a stretch of the search, which is many r²SCAN relaxations and elastic bands, in our DFT code (217 atoms): 1,593 s on 32 vCPUs (AMD EPYC).", "r²SCAN single point, at the higher cutoff and on the finer mesh, in our DFT code, 2 runs (217 atoms): 429 to 446 s each on 16 vCPUs (AMD EPYC).", "relaxations in r²SCAN and then in HSE06, in our DFT code (65 atoms): 225 s on 16 vCPUs (AMD EPYC).", "elastic bands in r²SCAN and then in HSE06, with their ends' relaxations, in our DFT code (65 atoms): 1,019 s on 16 vCPUs (AMD EPYC).", "HSE06 single point, in our DFT code (65 atoms): 229 s on 16 vCPUs (AMD EPYC).", "r²SCAN single points that test a closed shell against spin-polarised states, in our DFT code (217 atoms): 710 s on 32 vCPUs (AMD EPYC).", "r²SCAN and HSE06 single points that test a closed shell against spin-polarised states, in our DFT code, 2 runs (65 atoms): 1,611 to 1,750 s each on 16 vCPUs (AMD EPYC)."]}